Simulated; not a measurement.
{"formula": "Mn2Rh3Si", "space_group": "Cmmm", "property": "magnetic ground state among collinear orders", "method": {"name": "r²SCAN", "program": "dft", "known_error": "On metals of V to Ni other than oxides and halides in our tests, it told rightly whether a magnet has a net moment or is an antiferromagnet in 82 of 96, made strong magnets' net moments 14% too large on average, and gave moments to 13 of 22 that have no magnetic order. Its competing phases and elements may have used any of our builds. Put on one zero, their energies agreed within 0.13 meV per atom in nine of ten, but about one magnetic run in fifty ended in another state."}, "notes": ["The moments are spins alone, and a site's is that within a sphere whose radius is about 0.4 of its atom's shortest bond.", "A label such as Mn1 counts that element's sites, in the structure's order.", "The polarisation is averaged over about 0.1 eV.", "Moments that are too large can reverse the polarisation's sign, as they do in iron.", "In our tests r²SCAN made most magnetic metals' net moments too large, a few by over half. A weak moment can be several times too large, and even a large one may not be real.", "r²SCAN's large moments on Mn made several metals' volumes over 5% too large in our tests."], "caution": "Some of these results are doubtful; see the notes after them.", "structure": {"cell": {"a": 4.221, "b": 12.678, "c": 6.056}, "sites": [["Mn", "2a", 0, 0, 0], ["Mn", "2d", 0, 0, 0.5], ["Mn", "4i", 0, 0.3336, 0], ["Rh", "4l", 0, 0.5, 0.2597], ["Rh", "8n", 0, 0.1718, 0.2686], ["Si", "4j", 0, 0.3398, 0.5]], "relaxed_in": "r²SCAN", "starting_structure": "a calculated one from the Alexandria database"}, "values": {"magnetic_order": "ferromagnetic", "kind_of_order_is_decided_in_this_method": true, "net_moment_μB_per_formula_unit": 9.3, "magnetisation_T": 1.34, "site_moments_μB": {"Mn1": 4.01, "Mn2": 3.8, "Mn3": 3.94, "Rh1": 0.52, "Rh2": 0.45, "Si": -0.03}, "spin_polarisation_at_fermi_level_percent": 31, "list_of_orders": [{"order": "parallel spins", "energy_meV_per_magnetic_atom": 0}, {"order": "spins opposed in all of the Mn1–Mn3 pairs at 2.98 Å, none of the Mn3–Mn3 pairs at 2.99 Å and all of the Mn1–Mn2 pairs at 3.03 Å", "energy_meV_per_magnetic_atom": 23}, {"order": "spins opposed in none of the Mn1–Mn3 pairs at 2.98 Å, none of the Mn3–Mn3 pairs at 2.99 Å and half of the Mn1–Mn2 pairs at 3.03 Å", "energy_meV_per_magnetic_atom": 43}]}, "ground_state": {"method": "r²SCAN", "program": "dft", "energy_above_hull_meV_per_atom": 0}, "notes_on_the_results": {"notes": ["By their coarse meshes of k-points, the list's energies can be several meV off.", "This is the lowest state found from 20 collinear starts. The list's distances and energies, per Mn, are from rougher runs with fewer k-points, on the structure relaxed from parallel spins. With the two compared states relaxed and with the full k-points, the best other state lies 15.8 meV per Mn higher. The list leaves out further states, from +43 up."]}}